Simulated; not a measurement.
{"formula": "CsTlAgTe2", "space_group": "C2/m", "property": "orbital make-up of the electronic states", "method": {"name": "r²SCAN+rVV10, with Löwdin's projections of the states", "program": "our DFT code", "known_error": "In our tests on 61 crystals, our DFT code and VASP agreed within 0.05 eV on a centre and 1 point on a share nine times in ten, but another choice of orbitals often changes a share by 10 to 60% of itself, and typically moves a centre by 0.1 eV, or by 0.3 for an early metal's d and 0.7 for a metal's p."}, "notes": ["Our DFT code projects the states on free atoms' orbitals, made orthogonal by Löwdin's method, and our own script averages over energy, so counts and shares are approximate.", "A shell's centre is the mean energy of the middle 80% of its filled states, over all its element's atoms, and its marks are the means around their 10% and 90% points. Its count includes its share of the bonds, so a formally empty shell has one too.", "Energies are from the Fermi level, and states are counted down to −12 eV, or −17 for Cs 5p, Tl 6s, Tl 6p, Te 5s and Te 5p. A shell may have gaps between its marks, so its centre is a mean and needn't be a level. Weight in a distant band can pull a mark far out, and the centre too.", "Densities of states are of both spins, and are converged to about 5%, except beside narrow peaks and in dips. Those at the Fermi level are averaged over about 0.1 eV, so beside a steep edge they take in its tail.", "The empty d shell of Cs isn't projected on, though those of Ca, Sr and Ba are. So the other atoms' figures take in part of that weight, and can read up to about a fifth higher than they would beside one of those three.", "The rest of the states lies in shells that aren't named, such as most elements' outer s, or in no orbital, as between the atoms. Most metals' empty p shells aren't projected on, so their neighbours' counts and shares take in part of that weight.", "These states are calculated without spin–orbit coupling, which would split Cs 5p, Te 5p and Tl 6p."], "values": {"filled_shells": {"Cs 5p": {"electrons_per_atom": 6.0, "centre_eV": -9.33, "lower_mark_eV": -9.4, "upper_mark_eV": -9.2}, "Tl 6s": {"electrons_per_atom": 1.6, "centre_eV": -5.91, "lower_mark_eV": -9.0, "upper_mark_eV": -1.4}, "Tl 6p": {"electrons_per_atom": 1.5, "centre_eV": null, "lower_mark_eV": null, "upper_mark_eV": -1.5}, "Ag 4d": {"electrons_per_atom": 9.9, "centre_eV": -4.27, "lower_mark_eV": -4.7, "upper_mark_eV": -3.0}, "Te 5s": {"electrons_per_atom": 1.8, "centre_eV": -11.19, "lower_mark_eV": -12.3, "upper_mark_eV": -7.7}, "Te 5p": {"electrons_per_atom": 4.6, "centre_eV": -2.43, "lower_mark_eV": -5.3, "upper_mark_eV": -1.0}}, "states_at_the_fermi_level_per_eV_per_atom": 0.15, "mean_states_per_eV_per_atom_in_ranges_from_the_fermi_level": {"−1.5 to 0 eV": 0.47, "−0.3 to 0 eV": 0.14, "0 to 0.3 eV": 0.17, "0 to 1.5 eV": 0.15}, "shares_at_the_fermi_level_percent": {"Te 5p": 60, "Tl 6s": 24, "Tl 6p": 5, "Ag 4d": 2, "Te 5s": 2, "the rest": 7}, "states_at_the_fermi_level_per_eV_per_atom_of_its_element": {"Tl 6s": 0.18, "Tl 6p": 0.04, "Ag 4d": 0.015, "Te 5s": 0.007, "Te 5p": 0.23}}, "structure": {"cell": {"a": 14.432, "b": 5.392, "c": 10.362, "beta": 101.27}, "sites": [["Cs", "4i", 0.1722, 0, 0.1924], ["Tl", "4i", 0.4492, 0, 0.2932], ["Ag", "4i", 0.1516, 0, 0.5624], ["Te", "4i", 0.1098, 0, 0.8164], ["Te", "4i", 0.3548, 0, 0.549]], "relaxed_in": "r²SCAN+rVV10", "starting_structure": "a calculated one from the Alexandria database"}, "ground_state": {"method": "r²SCAN+rVV10", "program": "our DFT code", "energy_above_hull_meV_per_atom": 99, "magnetic_order": "none"}, "notes_on_the_results": {"notes": ["Part of Tl 6p lies far down, among the s bands, which pull its lower mark down to −11.2 eV, and can pull its centre too, which comes out at −4.35 eV, so neither is given as a value.", "Within 1.5 eV of the Fermi level the density of states, per eV and atom and averaged over about 0.1 eV, is highest (1.40) at −1.10 eV. It stays above half of that from −1.93 to −0.98 eV, which reaches beyond those 1.5 eV. Unaveraged, it is under 0.002, as in a gap or a very light band, from about +0.84 to +1.24 eV."]}, "run_times": {"this_property": ["Our DFT code, r²SCAN+rVV10 single point with density of states (10 atoms, 196 k-points, 1,183-point k-mesh for the density of states): 96 s on 16 vCPUs (Intel Xeon)."]}}